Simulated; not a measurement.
{"guest": "B", "face": "ε-TaN(10-11)", "about": "B in place of Ta, from the face inwards. That bears on whether it gathers at the face of a growing film of TaN, or is buried in it. The face was cut from the crystal with a = 5.21, c = 2.91 Å, with N outermost.", "method": "Plane-wave PAW DFT in VASP 6.6.1, with its usual datasets at 450 eV. rev-vdW-DF2 made the structures, from the proposals of the learned potential PET-MAD. RPBE, BEEF-vdW and r²SCAN+rVV10 are single points on those, with all lengths scaled to each one's own lattice. The face is an ideal one, in a small cell with no other defect, and energies are electronic unless they say otherwise. The slab is Ta45N45, 11.6 Å thick with its lowest 33 atoms held, in a cell of 0.84 nm² by 25.2 Å. Its k-mesh is 2×2 shifted for structures and 4×4 shifted for energies, which are extrapolated from a Gaussian smearing of 0.2 eV, and have a dipole correction. The slab's runs have no spin, and each state was tested for a magnet from one start in rev-vdW-DF2. Against rev-vdW-DF2's, lengths are +0.8% in RPBE, +0.4% in BEEF-vdW, -0.2% in r²SCAN+rVV10. The guest is counted from BH3 less 3/2 H2, in the gas, and the atom that it replaces from solid Ta, which needn't be in equilibrium with this compound.", "search": "One Ta atom was replaced in each of 4 of its planes, which belong to 2 unlike sublattices. Energies are compared within each. At each site, PET-MAD relaxed 32 starts up to 1.5 Å off the site, and DFT the lowest one or two that stayed within 2.4 Å of it and left the other atoms on theirs. Any structure in which whole planes of the film had slid was set aside, even if lower, since these values are for the unfaulted film. The guest may be lower between the atoms, on top of the face, or where a neighbour has filled the site, none of which is sought here, and nor is any barrier.", "known_errors": ["Our check against measurements, mostly quoted ones, had only lone atoms in pure metals, with no halogen and only two on a lattice site. It added the interstitials' zero-point energies. For the deepest H's energy against the enthalpy of solution in the bulk, in 14 cases (H), rev-vdW-DF2 was off by a mean 0.11 eV (24% of their mean size), and by 21% in the changes between them, which met our mark. The first figure is 42% in RPBE, 52% in BEEF-vdW and 23% in r²SCAN+rVV10. For the face's state against the deepest, beside the enthalpy of segregation, in 15 cases (C, S, Si and H), rev-vdW-DF2 was off by a mean 0.29 eV (23% of their mean size), and by 56% in the changes between them, which missed our mark. The first figure is 25% in RPBE, 25% in BEEF-vdW and 30% in r²SCAN+rVV10. Those on a lattice site were off by 0.70 eV (50%) and 0.75 eV (79%), against measurements that we had marked beforehand as weak.", "In random samples, the differences between a case's states and tops moved by a mean 0.01 eV (1% of their mean size) and at most 0.10 eV, in 174 cases, with two more k-points each way in rev-vdW-DF2. Lone atoms' formation energies then moved by a mean 0.01 eV (1% of their mean size) and at most 0.14 eV, in 171 cases. The Bader charges' grid wasn't tested.", "Our DFT code, a second code with its own datasets, differed on the energies between states and tops by a mean 0.02 eV (1% of their mean size) and at most 0.14 eV, in 122 cases, and in r²SCAN+rVV10 by a mean 0.02 eV (1% of their mean size) and at most 0.15 eV, in 122 cases. It didn't repeat the formation energies.", "On lattice sites, a larger slab moved those differences in rev-vdW-DF2 by a mean 0.11 eV (13% of their mean size) and at most 0.53 eV, in 18 cases, and the formation energies by a mean 0.09 eV (5% of their mean size) and at most 0.59 eV, in 20 cases.", "Between the atoms, a larger slab moved those differences in rev-vdW-DF2 by a mean 0.08 eV (4% of their mean size) and at most 0.37 eV, in 9 cases, and the formation energies by a mean 0.05 eV (4% of their mean size) and at most 0.20 eV, in 9 cases.", "With three times the starts, on the same potential, 1 of 119 states and 1 of 15 tops were new or over 0.05 eV lower."], "sites": [{"site_under_the_outermost_atoms_Å": 0.6, "sublattice": "A", "the_guest_lies": "beside or over the vacancy, rather than in it", "formation_energy_eV": {"rev-vdW-DF2": 0.57, "RPBE": 0.57, "BEEF-vdW": 0.5, "r²SCAN+rVV10": 0.71, "range": "0.21 eV, 36% of their mean size", "signs": "agree"}, "energy_over_that_at_3.7_Å_eV": {"rev-vdW-DF2": -2.99, "RPBE": -2.78, "BEEF-vdW": -2.87, "r²SCAN+rVV10": -3.11, "range": "0.33 eV, 11% of their mean size", "signs": "agree"}, "in_rev-vdW-DF2": {"move_off_the_site_Å": 1.11, "height_over_the_clean_face's_outermost_atoms_Å": -1.18, "nearest_neighbours_Å": {"N": [1.44, 1.49], "Ta": [2.31, 2.35, 2.47]}, "bader_charge_e": 1.16, "largest_move_of_a_film_atom_Å": 0.24, "it_and_its_neighbours_Å": "B 0.00 0.00 -1.18; N -0.19 0.93 -0.09; N -0.98 -0.17 -2.28; Ta 1.49 1.75 -0.94; Ta 0.69 0.50 -3.37; Ta -1.79 1.70 -1.22"}}, {"site_under_the_outermost_atoms_Å": 0.9, "sublattice": "B", "the_guest_lies": "beside or over the vacancy, rather than in it", "formation_energy_eV": {"rev-vdW-DF2": 0.96, "RPBE": 1.03, "BEEF-vdW": 0.99, "r²SCAN+rVV10": 1.21, "range": "0.25 eV, 24% of their mean size", "signs": "agree"}, "energy_over_that_at_3.3_Å_eV": {"rev-vdW-DF2": -1.68, "RPBE": -1.66, "BEEF-vdW": -1.68, "r²SCAN+rVV10": -1.76, "range": "0.10 eV, 6% of their mean size", "signs": "agree"}, "in_rev-vdW-DF2": {"move_off_the_site_Å": 1.08, "height_over_the_clean_face's_outermost_atoms_Å": -0.58, "nearest_neighbours_Å": {"N": [1.44, 1.48], "Ta": [2.35, 2.35]}, "bader_charge_e": 1.25, "largest_move_of_a_film_atom_Å": 0.44, "it_and_its_neighbours_Å": "B 0.00 0.00 -0.58; N -1.34 0.42 -0.25; N 1.46 0.12 -0.76; Ta -1.78 -1.54 -0.60; Ta 1.04 -2.00 -1.25"}}, {"site_under_the_outermost_atoms_Å": 3.3, "sublattice": "B", "the_guest_lies": "beside or over the vacancy, rather than in it", "formation_energy_eV": {"rev-vdW-DF2": 2.63, "RPBE": 2.68, "BEEF-vdW": 2.68, "r²SCAN+rVV10": 2.97, "range": "0.34 eV, 12% of their mean size", "signs": "agree"}, "in_rev-vdW-DF2": {"move_off_the_site_Å": 0.88, "height_over_the_clean_face's_outermost_atoms_Å": -3.1, "nearest_neighbours_Å": {"N": [1.56, 1.56], "Ta": [2.32]}, "bader_charge_e": 0.99, "largest_move_of_a_film_atom_Å": 0.41, "it_and_its_neighbours_Å": "B 0.00 0.00 -3.10; N -0.61 1.02 -4.10; N 0.73 -1.35 -3.36; Ta 0.15 0.77 -0.91"}}, {"site_under_the_outermost_atoms_Å": 3.7, "sublattice": "A", "the_guest_lies": "beside or over the vacancy, rather than in it", "formation_energy_eV": {"rev-vdW-DF2": 3.56, "RPBE": 3.35, "BEEF-vdW": 3.37, "r²SCAN+rVV10": 3.83, "range": "0.48 eV, 14% of their mean size", "signs": "agree"}, "in_rev-vdW-DF2": {"move_off_the_site_Å": 1.38, "height_over_the_clean_face's_outermost_atoms_Å": -3.0, "nearest_neighbours_Å": {"N": [1.46, 1.5], "Ta": [2.3, 2.33, 2.4]}, "bader_charge_e": 1.1, "largest_move_of_a_film_atom_Å": 0.16, "it_and_its_neighbours_Å": "B 0.00 0.00 -3.00; N -0.07 1.03 -1.97; N -0.89 -0.14 -4.20; Ta -0.99 -2.05 -3.30; Ta -0.18 -0.82 -0.83; Ta -2.06 1.23 -2.90"}}], "run_times": ["rev-vdW-DF2 single points on a crystal at several volumes in VASP, 2 runs (1 to 6 atoms): 398 to 472 s each on 16 vCPUs (AMD EPYC).", "RPBE single points on a crystal at several volumes in VASP, 2 runs (1 to 6 atoms): 25 to 100 s each on 16 vCPUs (AMD EPYC).", "BEEF-vdW single points on a crystal at several volumes in VASP, 2 runs (1 to 6 atoms): 386 to 478 s each on 16 vCPUs (AMD EPYC).", "r²SCAN+rVV10 single points on a crystal at several volumes in VASP, 2 runs (1 to 6 atoms): 97 to 345 s each on 16 vCPUs (AMD EPYC, Intel Xeon).", "a search with the learned potential PET-MAD, 5 runs (90 atoms): 59 to 118 s each on 16 vCPUs (AMD EPYC, Intel Xeon).", "rev-vdW-DF2 relaxation of a slab in VASP, with the learned potential PET-MAD choosing the steps, 10 runs (90 atoms): 694 to 1,297 s each on 16 vCPUs (AMD EPYC, Intel Xeon).", "rev-vdW-DF2 single point on a slab in VASP, with Bader's charges by critic2, 6 runs (90 atoms): 897 to 1,623 s each on 16 vCPUs (AMD EPYC, Intel Xeon).", "RPBE, BEEF-vdW and r²SCAN+rVV10 single points on a slab in VASP, 5 runs (90 atoms): 3,572 to 7,378 s each on 16 vCPUs (AMD EPYC, Intel Xeon).", "rev-vdW-DF2 test for spin in VASP, 5 runs (90 atoms): 965 to 2,030 s each on 16 vCPUs (AMD EPYC, Intel Xeon).", "rev-vdW-DF2 relaxation of a molecule, and its single points in four functionals, in VASP, 2 runs (2 to 4 atoms): 132 to 462 s each on 16 vCPUs (AMD EPYC)."]}